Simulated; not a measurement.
{"formula": "LiCa2CuN2", "space_group": "P4_2/mnm", "property": "spin–orbit splittings at the band edges", "method": {"name": "r²SCAN with spin–orbit coupling", "program": "dft", "known_error": "In our tests on 11 semiconductors with no atom heavier than tellurium, r²SCAN's split-off energies were typically 5% under the measured ones (in Carrier and Wei, arXiv:cond-mat/0403409), while its gaps are usually too narrow, and its spin splittings have had only one test against measurement (Sakano et al., arXiv:1205.3005)."}, "notes": ["The bands, and so the gap, were made self-consistent with spin–orbit coupling, with no atom moved.", "The crystal has an inversion, which with time reversal keeps every level twofold, so no band's spins are split.", "The remaining notes are on the crystal's structure and ground state.", "The gap in r²SCAN is typically 20 to 30% too narrow, by our tests."], "values": {"r²SCAN_gap_without_the_coupling_eV": 1.29, "r²SCAN_gap_with_the_coupling_eV": 1.26, "valence_top_at": "Γ", "conduction_bottom_at": "Γ", "valence_spin_splitting_meV": 0, "valence_spin_splitting_coefficient_α_eV_Å": 0, "conduction_spin_splitting_meV": 0, "conduction_spin_splitting_coefficient_α_eV_Å": 0}, "structure": {"cell": {"a": 5.262, "c": 6.592}, "sites": [["Li", "2a", 0, 0, 0], ["Ca", "4d", 0, 0.5, 0.25], ["Cu", "2b", 0, 0, 0.5], ["N", "4f", 0.2524, 0.2524, 0]], "relaxed_in": "r²SCAN", "starting_structure": "a calculated one from the Materials Project"}, "ground_state": {"method": "r²SCAN", "program": "dft", "energy_above_hull_meV_per_atom": 0, "magnetic_order": "none"}, "notes_on_the_results": {"notes": ["Without the coupling, the valence edge at Γ has three levels within 15 meV. With it, the second pair of levels there lies 17 meV lower than the first, and the third 44 meV lower. The closest fit to one threefold level has a split-off energy of 33 meV. That doesn't count as a value, since unrelated levels can fit so small an energy by chance.", "Without the coupling, the conduction edge at Γ has three levels within 80 meV. With it, the second pair of levels there lies 11 meV higher than the first, and the third 87 meV higher. The closest fit to one threefold level has a split-off energy of 19 meV. That doesn't count as a value, since unrelated levels can fit so small an energy by chance."]}, "run_times": {"this_property": ["r²SCAN+SOC single point with band energies (12 atoms, 54 k-points, with a search for the band edges over many further k-points): 8 s on 16 vCPUs (AMD EPYC)."]}}